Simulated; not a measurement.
{"formula": "HfSiSe", "space_group": "P4/nmm", "property": "surface energy and work function", "of": {"face": "(0 0 1)", "termination": "Se, with Hf at 1.14 Å beneath it as cut"}, "method": {"name": "r²SCAN on a slab", "program": "dft", "known_error": "In our r²SCAN tests, work functions were 0.2 eV too low on average and up to 0.7 (37 faces of 16 crystals), and five elements' mean surface energies within 21% of measurement; compounds' are untested."}, "notes": ["The surface stress is rough: in our test on one face of a metal, it went from 0.8 to 1.9 N/m with the mesh and the thickness.", "Layers, chains or molecules can stay where the learned potential left them, with forces under the limit, so the outer atoms' moves are unsure.", "The cut breaks no bond between nearest neighbours.", "The slab is bare and stoichiometric. A learned potential (PET-OMat) chose its cut and starting positions, from which r²SCAN relaxed it. A reconstruction may have been missed, and no other thickness was tried.", "The values leave out spin–orbit coupling."], "caution": "Some of these results are doubtful; see the notes after them.", "values": {"surface_energy_J_per_m2": 0.084, "cleavage_energy_meV_per_A2": 10.4, "work_function_eV": 4.75, "tensile_surface_stress_averaged_over_directions_N_per_m": 0.6, "outer_atoms_move_out_from_slab_middle_A": {"Se": 0.03}}, "structure": {"origin_choice": 2, "cell": {"a": 3.528, "c": 9.292}, "sites": [["Hf", "2c", 0.25, 0.25, 0.2292], ["Si", "2a", 0.75, 0.25, 0], ["Se", "2c", 0.25, 0.25, 0.6479]], "relaxed_in": "r²SCAN", "starting_structure": "a measured one from the Crystallography Open Database", "slab": {"atoms": 12, "thickness_A": 18.6, "surface_cell": {"a": 3.53, "b": 3.53, "gamma": 90.0}}}, "ground_state": {"method": "r²SCAN", "program": "dft", "energy_above_hull_meV_per_atom": 0, "magnetic_order": "none"}, "notes_on_the_results": {"notes": ["The face is weakly bound and r²SCAN lacks long-range dispersion forces, so its surface energy may be too low.", "The remaining notes are on the crystal's structure and ground state.", "Its volume ends 6% larger and its cell's c ends 12% longer than in the measured structure from which it began, which is beyond the usual error."]}, "run_times": {"this_property": ["The learned potential PET-OMat, first guess at the structure, which DFT may not use (6 atoms): 16 s on 4 vCPUs (AMD EPYC).", "The learned potential PET-OMat, screening and relaxations of candidate slabs (at most 112 atoms, 12 faces): 91 s on 16 vCPUs (Intel Xeon).", "r²SCAN relaxation in a fixed cell (12 atoms, 121 k-points, cell with vacuum, 4 steps): 9 s on 16 vCPUs (Intel Xeon).", "r²SCAN single point, 2 runs: 20 s (6 atoms, 1,792 k-points) and 38 s (12 atoms, 256 k-points, cell with vacuum) on 4 vCPUs (AMD EPYC).", "Together these used 32 vCPU-minutes."]}}